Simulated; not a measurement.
{"series": "dissociative adsorption, as the face changes (reaction: PH₂C(CH₃)₃(g) → PHC(CH₃)₃* + H*; crystal: Si; cover of the other sites: none)", "what_changes": "the face", "about": "These values are gathered from the members' own records, and the series may have further members that aren't given here. A pair of members is compared in the methods that have both. The methods disagree on it if two put it in opposite orders, each by more than any stated margin, and it's otherwise too close to tell if one is within that margin. Signs are counted likewise. A percentage is null where the mean size is within the margin. Agreement between methods doesn't show that they're right.", "quantities": [{"quantity": "the barrier from the lowest earlier minimum on the surface to the saddle, in eV", "methods_and_checks": ["Plane-wave PAW DFT on slabs in the DFT code, with no zero-point terms. A learned potential proposed the structures, r²SCAN+rVV10 converged them, and any other method is a single point on those. This sort of step missed our check against measurements. Against 3 measured activation energies of hydrides' and HCl's sticking on Si(001) and Ge(001), with zero-point terms added and the lowest of our mechanisms for each, r²SCAN+rVV10 was off by 0.33 eV on average (98% of their mean size), and too low in each. On the same structures the error was 0.26 eV (77%) in HSE06-D3(BJ), 0.21 eV (62%) in rev-vdW-DF2, 0.19 eV (57%) in RPBE. An apparent activation energy of sticking is only a rough measure of the saddle's energy from the gas. RPBE has no dispersion term, so can put a state that dispersion binds, as it does a large adsorbed molecule, far too high. The methods' agreement is therefore also counted without it."], "members": [{"member": "(001)-2×1, at the two atoms of one dimer (bare Si and bare Si)", "r²SCAN+rVV10": 0.8, "HSE06-D3(BJ)": 0.89, "rev-vdW-DF2": 0.75, "RPBE": 0.62}, {"member": "(111)-2×2 with adatoms, at an adatom and the nearest rest atom (bare Si and bare Si)", "note": "Its own record lists a doubt. Its reaction energy is for the product in which PHC(CH₃)₃ goes to the Si adatom and H to the Si rest atom, and its other values are for a path on which PHC(CH₃)₃ goes to the Si rest atom and H to the Si adatom.", "r²SCAN+rVV10": 0.3, "HSE06-D3(BJ)": 0.41, "rev-vdW-DF2": 0.17, "RPBE": 0.22}], "agreement": {"margin": 0.03, "all methods but RPBE": {"on_each_member's_sign": {"agree": 2, "disagree": 0}, "on_each_pair's_order": {"agree": 1, "disagree": 0}}, "all methods": {"on_each_member's_sign": {"agree": 2, "disagree": 0}, "on_each_pair's_order": {"agree": 1, "disagree": 0}}, "HSE06-D3(BJ) against r²SCAN+rVV10": {"on_each_member's_sign": {"agree": 2, "disagree": 0}, "on_each_pair's_order": {"agree": 1, "disagree": 0}, "mean_difference": 0.1, "mean_absolute_difference_as_percent_of_the_mean_size": 18.2, "mean_absolute_difference_in_changes_between_members_as_percent_of_their_mean_size": 4.0}, "rev-vdW-DF2 against r²SCAN+rVV10": {"on_each_member's_sign": {"agree": 2, "disagree": 0}, "on_each_pair's_order": {"agree": 1, "disagree": 0}, "mean_difference": -0.09, "mean_absolute_difference_as_percent_of_the_mean_size": 16.4, "mean_absolute_difference_in_changes_between_members_as_percent_of_their_mean_size": 16.0}, "RPBE against r²SCAN+rVV10": {"on_each_member's_sign": {"agree": 2, "disagree": 0}, "on_each_pair's_order": {"agree": 1, "disagree": 0}, "mean_difference": -0.13, "mean_absolute_difference_as_percent_of_the_mean_size": 23.6, "mean_absolute_difference_in_changes_between_members_as_percent_of_their_mean_size": 20.0}}}, {"quantity": "the largest rise on the whole way from the reactants to the products, any desorption included, in eV", "methods_and_checks": ["Plane-wave PAW DFT on slabs in the DFT code, with no zero-point terms. A learned potential proposed the structures, r²SCAN+rVV10 converged them, and any other method is a single point on those. This sort of step missed our check against measurements. Against 3 measured activation energies of hydrides' and HCl's sticking on Si(001) and Ge(001), with zero-point terms added and the lowest of our mechanisms for each, r²SCAN+rVV10 was off by 0.33 eV on average (98% of their mean size), and too low in each. On the same structures the error was 0.26 eV (77%) in HSE06-D3(BJ), 0.21 eV (62%) in rev-vdW-DF2, 0.19 eV (57%) in RPBE. An apparent activation energy of sticking is only a rough measure of the saddle's energy from the gas. RPBE has no dispersion term, so can put a state that dispersion binds, as it does a large adsorbed molecule, far too high. The methods' agreement is therefore also counted without it."], "members": [{"member": "(001)-2×1, at the two atoms of one dimer (bare Si and bare Si)", "r²SCAN+rVV10": 0.8, "HSE06-D3(BJ)": 0.89, "rev-vdW-DF2": 0.75, "RPBE": 0.62}, {"member": "(111)-2×2 with adatoms, at an adatom and the nearest rest atom (bare Si and bare Si)", "note": "Its own record lists a doubt. Its reaction energy is for the product in which PHC(CH₃)₃ goes to the Si adatom and H to the Si rest atom, and its other values are for a path on which PHC(CH₃)₃ goes to the Si rest atom and H to the Si adatom.", "r²SCAN+rVV10": 0.3, "HSE06-D3(BJ)": 0.41, "rev-vdW-DF2": 0.17, "RPBE": 0.22}], "agreement": {"margin": 0.03, "all methods but RPBE": {"on_each_member's_sign": {"agree": 2, "disagree": 0}, "on_each_pair's_order": {"agree": 1, "disagree": 0}}, "all methods": {"on_each_member's_sign": {"agree": 2, "disagree": 0}, "on_each_pair's_order": {"agree": 1, "disagree": 0}}, "HSE06-D3(BJ) against r²SCAN+rVV10": {"on_each_member's_sign": {"agree": 2, "disagree": 0}, "on_each_pair's_order": {"agree": 1, "disagree": 0}, "mean_difference": 0.1, "mean_absolute_difference_as_percent_of_the_mean_size": 18.2, "mean_absolute_difference_in_changes_between_members_as_percent_of_their_mean_size": 4.0}, "rev-vdW-DF2 against r²SCAN+rVV10": {"on_each_member's_sign": {"agree": 2, "disagree": 0}, "on_each_pair's_order": {"agree": 1, "disagree": 0}, "mean_difference": -0.09, "mean_absolute_difference_as_percent_of_the_mean_size": 16.4, "mean_absolute_difference_in_changes_between_members_as_percent_of_their_mean_size": 16.0}, "RPBE against r²SCAN+rVV10": {"on_each_member's_sign": {"agree": 2, "disagree": 0}, "on_each_pair's_order": {"agree": 1, "disagree": 0}, "mean_difference": -0.13, "mean_absolute_difference_as_percent_of_the_mean_size": 23.6, "mean_absolute_difference_in_changes_between_members_as_percent_of_their_mean_size": 20.0}}}, {"quantity": "the saddle's energy from the gas, in eV", "methods_and_checks": ["Plane-wave PAW DFT on slabs in the DFT code, with no zero-point terms. A learned potential proposed the structures, r²SCAN+rVV10 converged them, and any other method is a single point on those. This sort of step missed our check against measurements. Against 3 measured activation energies of hydrides' and HCl's sticking on Si(001) and Ge(001), with zero-point terms added and the lowest of our mechanisms for each, r²SCAN+rVV10 was off by 0.33 eV on average (98% of their mean size), and too low in each. On the same structures the error was 0.26 eV (77%) in HSE06-D3(BJ), 0.21 eV (62%) in rev-vdW-DF2, 0.19 eV (57%) in RPBE. An apparent activation energy of sticking is only a rough measure of the saddle's energy from the gas. RPBE has no dispersion term, so can put a state that dispersion binds, as it does a large adsorbed molecule, far too high. The methods' agreement is therefore also counted without it."], "members": [{"member": "(001)-2×1, at the two atoms of one dimer (bare Si and bare Si)", "r²SCAN+rVV10": -1.15, "HSE06-D3(BJ)": -1.25, "rev-vdW-DF2": -0.99, "RPBE": -0.15}, {"member": "(111)-2×2 with adatoms, at an adatom and the nearest rest atom (bare Si and bare Si)", "note": "Its own record lists a doubt. Its reaction energy is for the product in which PHC(CH₃)₃ goes to the Si adatom and H to the Si rest atom, and its other values are for a path on which PHC(CH₃)₃ goes to the Si rest atom and H to the Si adatom.", "r²SCAN+rVV10": -0.89, "HSE06-D3(BJ)": -1.09, "rev-vdW-DF2": -0.79, "RPBE": 0.07}], "agreement": {"margin": 0.03, "all methods but RPBE": {"on_each_member's_sign": {"agree": 2, "disagree": 0}, "on_each_pair's_order": {"agree": 1, "disagree": 0}}, "all methods": {"on_each_member's_sign": {"agree": 1, "disagree": 1}, "on_each_pair's_order": {"agree": 1, "disagree": 0}}, "HSE06-D3(BJ) against r²SCAN+rVV10": {"on_each_member's_sign": {"agree": 2, "disagree": 0}, "on_each_pair's_order": {"agree": 1, "disagree": 0}, "mean_difference": -0.15, "mean_absolute_difference_as_percent_of_the_mean_size": 14.7, "mean_absolute_difference_in_changes_between_members_as_percent_of_their_mean_size": 38.5}, "rev-vdW-DF2 against r²SCAN+rVV10": {"on_each_member's_sign": {"agree": 2, "disagree": 0}, "on_each_pair's_order": {"agree": 1, "disagree": 0}, "mean_difference": 0.13, "mean_absolute_difference_as_percent_of_the_mean_size": 12.7, "mean_absolute_difference_in_changes_between_members_as_percent_of_their_mean_size": 23.1}, "RPBE against r²SCAN+rVV10": {"on_each_member's_sign": {"agree": 1, "disagree": 1}, "on_each_pair's_order": {"agree": 1, "disagree": 0}, "mean_difference": 0.98, "mean_absolute_difference_as_percent_of_the_mean_size": 96.1, "mean_absolute_difference_in_changes_between_members_as_percent_of_their_mean_size": 15.4}}}, {"quantity": "the adsorption energy, in eV", "methods_and_checks": ["Plane-wave PAW DFT on slabs in the DFT code, with no zero-point terms. A learned potential proposed the structures, r²SCAN+rVV10 converged them, and any other method is a single point on those. This sort of step missed our check against measurements. Against 3 measured activation energies of hydrides' and HCl's sticking on Si(001) and Ge(001), with zero-point terms added and the lowest of our mechanisms for each, r²SCAN+rVV10 was off by 0.33 eV on average (98% of their mean size), and too low in each. On the same structures the error was 0.26 eV (77%) in HSE06-D3(BJ), 0.21 eV (62%) in rev-vdW-DF2, 0.19 eV (57%) in RPBE. An apparent activation energy of sticking is only a rough measure of the saddle's energy from the gas. RPBE has no dispersion term, so can put a state that dispersion binds, as it does a large adsorbed molecule, far too high. The methods' agreement is therefore also counted without it."], "members": [{"member": "(001)-2×1, at the two atoms of one dimer (bare Si and bare Si)", "r²SCAN+rVV10": -1.95, "HSE06-D3(BJ)": -2.14, "rev-vdW-DF2": -1.74, "RPBE": -0.77}, {"member": "(111)-2×2 with adatoms, at an adatom and the nearest rest atom (bare Si and bare Si)", "note": "Its own record lists a doubt. Its reaction energy is for the product in which PHC(CH₃)₃ goes to the Si adatom and H to the Si rest atom, and its other values are for a path on which PHC(CH₃)₃ goes to the Si rest atom and H to the Si adatom.", "r²SCAN+rVV10": -1.19, "HSE06-D3(BJ)": -1.5, "rev-vdW-DF2": -0.95, "RPBE": -0.15}], "agreement": {"margin": 0.03, "all methods but RPBE": {"on_each_member's_sign": {"agree": 2, "disagree": 0}, "on_each_pair's_order": {"agree": 1, "disagree": 0}}, "all methods": {"on_each_member's_sign": {"agree": 2, "disagree": 0}, "on_each_pair's_order": {"agree": 1, "disagree": 0}}, "HSE06-D3(BJ) against r²SCAN+rVV10": {"on_each_member's_sign": {"agree": 2, "disagree": 0}, "on_each_pair's_order": {"agree": 1, "disagree": 0}, "mean_difference": -0.25, "mean_absolute_difference_as_percent_of_the_mean_size": 15.9, "mean_absolute_difference_in_changes_between_members_as_percent_of_their_mean_size": 15.8}, "rev-vdW-DF2 against r²SCAN+rVV10": {"on_each_member's_sign": {"agree": 2, "disagree": 0}, "on_each_pair's_order": {"agree": 1, "disagree": 0}, "mean_difference": 0.225, "mean_absolute_difference_as_percent_of_the_mean_size": 14.3, "mean_absolute_difference_in_changes_between_members_as_percent_of_their_mean_size": 3.9}, "RPBE against r²SCAN+rVV10": {"on_each_member's_sign": {"agree": 2, "disagree": 0}, "on_each_pair's_order": {"agree": 1, "disagree": 0}, "mean_difference": 1.11, "mean_absolute_difference_as_percent_of_the_mean_size": 70.7, "mean_absolute_difference_in_changes_between_members_as_percent_of_their_mean_size": 18.4}}}, {"quantity": "the reaction energy, in eV", "methods_and_checks": ["Plane-wave PAW DFT on slabs in the DFT code, with no zero-point terms. A learned potential proposed the structures, r²SCAN+rVV10 converged them, and any other method is a single point on those. This sort of step missed our check against measurements. Against 3 measured activation energies of hydrides' and HCl's sticking on Si(001) and Ge(001), with zero-point terms added and the lowest of our mechanisms for each, r²SCAN+rVV10 was off by 0.33 eV on average (98% of their mean size), and too low in each. On the same structures the error was 0.26 eV (77%) in HSE06-D3(BJ), 0.21 eV (62%) in rev-vdW-DF2, 0.19 eV (57%) in RPBE. An apparent activation energy of sticking is only a rough measure of the saddle's energy from the gas. RPBE has no dispersion term, so can put a state that dispersion binds, as it does a large adsorbed molecule, far too high. The methods' agreement is therefore also counted without it."], "members": [{"member": "(001)-2×1, at the two atoms of one dimer (bare Si and bare Si)", "r²SCAN+rVV10": -2.66, "HSE06-D3(BJ)": -2.76, "rev-vdW-DF2": -2.41, "RPBE": -1.41}, {"member": "(111)-2×2 with adatoms, at an adatom and the nearest rest atom (bare Si and bare Si)", "note": "Its own record lists a doubt. Its reaction energy is for the product in which PHC(CH₃)₃ goes to the Si adatom and H to the Si rest atom, and its other values are for a path on which PHC(CH₃)₃ goes to the Si rest atom and H to the Si adatom.", "r²SCAN+rVV10": -2.17, "HSE06-D3(BJ)": -2.36, "rev-vdW-DF2": -1.95, "RPBE": -1.43}], "agreement": {"margin": 0.03, "all methods but RPBE": {"on_each_member's_sign": {"agree": 2, "disagree": 0}, "on_each_pair's_order": {"agree": 1, "disagree": 0}}, "all methods": {"on_each_member's_sign": {"agree": 2, "disagree": 0}, "on_each_pair's_order": {"agree": 0, "disagree": 0, "too_close_to_tell": 1}}, "HSE06-D3(BJ) against r²SCAN+rVV10": {"on_each_member's_sign": {"agree": 2, "disagree": 0}, "on_each_pair's_order": {"agree": 1, "disagree": 0}, "mean_difference": -0.145, "mean_absolute_difference_as_percent_of_the_mean_size": 6.0, "mean_absolute_difference_in_changes_between_members_as_percent_of_their_mean_size": 18.4}, "rev-vdW-DF2 against r²SCAN+rVV10": {"on_each_member's_sign": {"agree": 2, "disagree": 0}, "on_each_pair's_order": {"agree": 1, "disagree": 0}, "mean_difference": 0.235, "mean_absolute_difference_as_percent_of_the_mean_size": 9.7, "mean_absolute_difference_in_changes_between_members_as_percent_of_their_mean_size": 6.1}, "RPBE against r²SCAN+rVV10": {"on_each_member's_sign": {"agree": 2, "disagree": 0}, "on_each_pair's_order": {"agree": 0, "disagree": 0, "too_close_to_tell": 1}, "mean_difference": 0.995, "mean_absolute_difference_as_percent_of_the_mean_size": 41.2, "mean_absolute_difference_in_changes_between_members_as_percent_of_their_mean_size": 104.1}}}]}